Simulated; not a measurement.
{"formula": "TaNiB", "space_group": "Cmcm", "property": "electric field gradients and quadrupole couplings", "method": {"name": "r²SCAN", "program": "our DFT code", "known_error": "In our tests on 74 crystals, 83 quadrupole couplings of various elements lay typically 10% from the measured ones, and within 25% four times in five, though small ones can be far off."}, "notes": ["The gradients are for atoms at rest. Vzz is the tensor's principal value of largest size. A coupling is the size of eQVzz/h, for the isotope's tabulated quadrupole moment Q (Stone, IAEA, INDC(NDS)-0833, 2021).", "Spin–orbit coupling is left out, which can move the gradients at and beside Ta. In our tests it moved some heavy elements' by next to nothing, and Bi's in Bi₂Se₃ by over half.", "The gradient at Ni is less sure than the known error says. In our repeats of gradients over 0.3 × 10²¹ V/m² that passed our other checks, our DFT code's and VASP's sizes differed by over a quarter at 17 of 48 sites of Ni and 12 of 44 of Ir, against 4% of all others.", "The remaining notes are on the crystal's structure and ground state.", "A real form can lie above another if it is made at high pressure or temperature. DFT can also misrank two forms, as r²SCAN puts rutile above anatase, and hcp Co above bcc."], "caution": "Some of these results are doubtful; see the notes after them.", "values": {"sites": {"Ta": {"Vzz_1e21_V_per_m2": -5.57, "asymmetry": 0.65, "isotope": "181Ta", "quadrupole_coupling_size_MHz": 427, "highest_NQR_line_MHz": 87.5}, "Ni": {"Vzz_1e21_V_per_m2": 2.44, "asymmetry": 0.1, "isotope": "61Ni", "quadrupole_coupling_size_MHz": 9.56, "highest_NQR_line_MHz": 4.79}, "B": {"Vzz_1e21_V_per_m2": -0.11, "asymmetry": 0.43, "Vzz_axis": "along a", "isotope": "11B", "quadrupole_coupling_size_MHz": 0.111, "highest_NQR_line_MHz": 0.057}}}, "structure": {"cell": {"a": 3.266, "b": 13.212, "c": 3.053}, "sites": [["Ta", "4c", 0, 0.0989, 0.25], ["Ni", "4c", 0, 0.2958, 0.25], ["B", "4c", 0, 0.4646, 0.25]], "relaxed_in": "r²SCAN", "starting_structure": "a calculated one from the Materials Project"}, "ground_state": {"method": "r²SCAN", "program": "our DFT code", "energy_above_hull_meV_per_atom": 31, "magnetic_order": "none"}, "notes_on_the_results": {"notes": ["By Löwdin's projections, B's p orbital along the axis of Vzz holds 0.95 electrons, and the two across it 0.91 each on average. These counts move charge from anions to cations, so they compare only between sites with like neighbours, and to about 0.03 electron. In our tests an imbalance of under 0.2 electron followed the gradient poorly.", "At Ta and Ni, a coarser mesh of k-points may change the gradient by up to a quarter, or by 0.04 × 10²¹ V/m² where it is small.", "The remaining notes are on the crystal's structure and ground state.", "The crystal lies 31 meV per atom above another structure of this formula, one from our own calculations in space group Pnma."]}, "run_times": {"this_property": ["Our DFT code, r²SCAN single point with electric field gradients (6 atoms, 6,300 k-points): 16 s on 16 vCPUs (AMD EPYC).", "Our DFT code, r²SCAN single point with electric field gradients (6 atoms, 2,816 k-points): 26 s on 4 vCPUs (AMD EPYC).", "Our DFT code, r²SCAN single point (6 atoms, 1,404 k-points): 17 s on 4 vCPUs (AMD EPYC).", "Together these used 7.1 vCPU-minutes."]}}